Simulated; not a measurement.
{"property": "capture of carriers at a defect's level", "host": "monoclinic HfO₂", "formula": "HfO2", "space_group": "P2_1/c", "defect": "C on a site of O next to Zr on a site of Hf", "symbol": "C_O–Zr_Hf", "level": "(+3/+2)", "lies_on": "site 2 of O's 2 kinds (3 Hf at a mean 2.08 Å in the crystal)", "series": ["Capture at the levels of C_O–Zr_Hf in monoclinic HfO₂", "Capture at the (+3/+2) level of C_O in monoclinic HfO₂, alone and with a neighbouring defect", "Capture at the (+3/+2) level of Zr_Hf in monoclinic HfO₂, alone and with a neighbouring defect"], "method": "Every value is calculated by DFT, and not measured, in our plane-wave PAW DFT code. Each is under its method's name: the screened hybrid HSE06; DD-r²SCAN, which is r²SCAN with a share of 1/ε∞ = 0.22 of unscreened exact exchange; the middle-range hybrid HISS; or plain r²SCAN, whose gap is too narrow. The cell has 144 sites, on r²SCAN's lattice, with one mean-value k-point and smooth cutoffs centred on 510 eV (HSE06 and HISS) and 540 eV (DD-r²SCAN and r²SCAN). Each charge's start came from a search of many sites, shapes and spins in r²SCAN and HSE06, on an earlier build. HSE06 relaxed those starts. To find two states that a downhill path joins, one charge's structure is then given the other charge and relaxed. Each method relaxed both states at those spins, and followed each along the line through the minima, with closed shells kept unpolarised. Lower electronic states were searched for at both minima's structures, and not at the other points. The points take a looser SCF tolerance than the default, which moved a test's energy by under 0.2 meV. Where the carrier leaves its orbital on the defect, the difference of the two curves is extended as a straight line. Levels have Kumagai and Oba's correction (Phys. Rev. B 89, 195205), and count from that method's own band edges. The ions beyond the cell are added, as a second vibration that a point charge displaces, to the relaxation energies, Huang–Rhys factors, light, barriers and cross-sections. Cross-sections follow Alkauskas, Yan and Van de Walle (Phys. Rev. B 90, 075202), on each method's anharmonic curves. All take HSE06's electron–phonon coupling with the bands within 26 meV of the edge, uncorrected for the cell's charge, and a point charge's Sommerfeld factor at HSE06's harmonic mean mass. That analysis is by our own code. There is no spin–orbit coupling, dispersion term, vibrational entropy or narrowing of the gap by vibrations.", "lab_check": {"result": "This kind missed most of the marks that were set before it was compared with measurements. Only its levels passed. The figures are HSE06's, mostly for Si, Ge and GaN, and no gate oxide or silicon nitride was checked.", "levels": "Passed in HSE06 and DD-r²SCAN, and missed in the other two. 55 of 57 were found, and missed by 0.13 eV on average (10% of the gap), and by up to 0.67. DD-r²SCAN's missed by 0.13, HISS's by 0.18 and r²SCAN's by 0.28. Differences within a host missed by 0.14 eV, which is 90% of their mean size, though those over 0.2 eV had the right sign in 93% of pairs. The only three in oxides (Ga₂O₃ and ZnO) were all about 0.4 eV too shallow (34 to 71% of their depth). HSE06's gaps of GaN and AlN are 8% too narrow, and the other hybrids' 5 to 16% too wide. Oxides' gaps may be further off.", "relaxation_energies": "Missed. 20 were too large by 0.17 eV on average (53% of the measured mean), as an offset and not a factor, and the other hybrids' were larger still. In GaN about 0.07 eV of that comes from how the measured ones are defined. Changes within a host were good to 28%, and those over 0.1 eV had the right sign in 96% of pairs. Ten phonon energies were 37% too low, largely as they leave out the ions beyond the cell.", "light": "Missed. All 16 energies were too low, by 0.45 eV on average (17%; DD-r²SCAN's missed by 12% and HISS's by 11%) and by up to 1.3 in ZnO, though changes over 0.2 eV within a host all had the right sign. Ten widths in GaN were within 11% on average, but their order was unreliable.", "cross_sections": "Missed badly. 30 of 44 got a value. The 16 that release under three times their relaxation energy were off by a median factor of 10, and by up to 10⁵. The other 14 were off by a median factor of about 6,000, and by up to 10¹⁰ or more, nearly all too low, as were all 7 at attractive centres.", "barriers": "Missed. The cross-sections' own had a value for only 11, which missed by 0.02 eV on average, or as much as their size. Of the 16 classical barriers on the curves, 8 were under 0.1 eV, and the rest were 0.12 to 2.3 eV. So a high barrier or a small cross-section here doesn't show that the real capture is slow."}, "known_error": "A random sample, of 69 levels of 25 defects, was repeated in HSE06 in a cell about twice as large, at one k-point. In gaps over 2 eV the levels moved by 0.3% of the gap on average, the relaxation energies by 1.5% of their mean and the barriers by 5% of theirs. In narrower gaps those were 1.3%, 7% and 27%, the last mostly in a few cases. Cross-sections typically moved under twofold, but at worst by over 10⁵ (in Ge). By the later, fuller set of those repeats, about one in nine distances between the minima, and one in seven Huang–Rhys factors, moved by 10% or more. Searching 26 crossings in all coordinates changed their barriers by about 20% of their mean, and lowered 5 by over 0.1 eV. In a small cell, VASP's HSE06 repeated 172 sums of the two relaxation energies to 0.3% of their mean in the wider gaps, and to 0.5% in the narrower. In one more it ended in another electronic state, and was 55% higher. A barrier that rests on an extended curve is rough. Searching 61 defects again, with three times the random moves, found a lower state at 7 of their 183 stable charges (4%).", "definitions": "Q is the mass-weighted distance along the straight line from the higher charge's minimum (x = 0) to the lower's (x = 1). A charge's relaxation energy is its energy at the other's structure above its own minimum. Its phonon energy is from the cell's curvature along Q about that minimum, and its Huang–Rhys factor counts the phonons in its relaxation. A barrier on the curves is the least classical energy at which the two states meet, with the carrier at its band's edge. Tunnelling or a crossing off the line can make a real activation energy far lower, and a repulsive centre's field adds to it. Marcus's is (released − λ)²/4λ, for the mean relaxation energy λ, where the two are within twofold. A capture is inverted if it releases more than the final charge's relaxation energy. Light's energies are vertical ones, between the level and that band's edge. They're given where they lie in the gap and both charges keep the carrier on the defect, and don't show that it glows. A width is at half height, for a Gaussian. It takes one vibration along the line for all those in the cell, and so is narrower than they would give wherever soft and stiff ones both take part. A cross-section is for direct capture by many phonons alone, into one final structure, and is the coefficient over √(3kT/m), with the density-of-states mass. It leaves out capture through excited or hydrogen-like states, other vibrations, Auger capture and light, so a real one can be far larger. The carrier is taken to be in its band, though many oxides trap holes by themselves. A host's atom between the sites, with an empty site beside it, has sometimes just swung aside by about 1 Å, with its bonds whole. A small v is a vacancy.", "notes_with_values_in_HSE06_unless_they_name_another_method": ["In this host HSE06 traps a hole with no defect, about 0.11 eV from its band's edge. So a defect binds one only by as much as its level is deeper than that.", "Some of these results are doubtful; see the notes after them."], "band_gap_eV": {"HSE06": 5.72, "DD-r²SCAN": 6.58, "HISS": 6.58, "r²SCAN": 4.59}, "level_above_valence_band_eV": {"HSE06": 2.97, "DD-r²SCAN": 3.48, "HISS": 3.58, "r²SCAN": 2.21}, "distance_between_the_minima_u½Å": {"HSE06": 2.28, "DD-r²SCAN": 2.3, "HISS": 2.3, "r²SCAN": 2.24}, "longest_move_of_an_atom_Å": {"HSE06": 0.15, "DD-r²SCAN": 0.15, "HISS": 0.15, "r²SCAN": 0.15}, "part_of_each_relaxation_energy_from_ions_beyond_the_cell_eV": 0.28, "states": [{"charge": 3, "net_spin_μB": 1, "structure_in_HSE06": "One C lies between the sites, with 2 O at 1.38 to 1.39 Å, 2 Hf at 2.31 to 2.45 Å and 1 Zr at 2.62 Å. One Zr lies on a 7-fold site of Hf, with 6 O at 2.01 to 2.21 Å and 1 C at 2.62 Å. Those two atoms are 2.62 Å apart. Of the host's other atoms, these have drawn apart: Hf–O from 2.14 to 3.10 Å.", "relaxation_energy_eV": {"HSE06": 1.18, "DD-r²SCAN": 1.23, "HISS": 1.27, "r²SCAN": 1.12}, "phonon_energy_meV": {"HSE06": 39, "DD-r²SCAN": 40, "HISS": 40, "r²SCAN": 38}, "Huang_Rhys_factor": {"HSE06": 27.0, "DD-r²SCAN": 27.0, "HISS": 28.0, "r²SCAN": 25.0}}, {"charge": 2, "net_spin_μB": 0, "structure_in_HSE06": "One C lies 0.92 Å from a 3-fold site of O, with 2 O at 1.48 to 1.49 Å, 2 Hf at 2.24 to 2.29 Å and 1 Zr at 2.54 Å. One Zr lies on a 7-fold site of Hf, with 6 O at 2.03 to 2.17 Å and 1 C at 2.54 Å. Those two atoms are 2.54 Å apart. Of the host's other atoms, these have drawn apart: Hf–O from 2.14 to 3.08 Å.", "relaxation_energy_eV": {"HSE06": 1.1, "DD-r²SCAN": 1.15, "HISS": 1.19, "r²SCAN": 1.04}, "phonon_energy_meV": {"HSE06": 37, "DD-r²SCAN": 37, "HISS": 38, "r²SCAN": 36}, "Huang_Rhys_factor": {"HSE06": 26.0, "DD-r²SCAN": 27.0, "HISS": 27.0, "r²SCAN": 24.0}}], "electron_capture": {"reaction": "C_O–Zr_Hf(+3) + e⁻ → C_O–Zr_Hf(+2)", "centre": "attractive", "energy_released_eV": {"HSE06": 2.75, "DD-r²SCAN": 3.1, "HISS": 2.99, "r²SCAN": 2.37}, "Marcus's_barrier_eV": {"HSE06": 0.56, "DD-r²SCAN": 0.77, "HISS": 0.63, "r²SCAN": 0.38}, "emitted_light_eV": {"HSE06": 1.64, "DD-r²SCAN": 1.96, "HISS": 1.8, "r²SCAN": 1.33}, "its_width_at_0_K_eV": {"HSE06": 0.53, "DD-r²SCAN": 0.54, "HISS": 0.55, "r²SCAN": 0.51}, "absorbed_light_that_frees_the_carrier_eV": {"HSE06": 3.93, "DD-r²SCAN": 4.33, "HISS": 4.27, "r²SCAN": 3.49}, "doubts_on_the_cross_section": "An attractive centre often captures much faster through its hydrogen-like states.", "direct_multiphonon_cross_section_at_300_K_cm²": {"HSE06": 2.2e-20, "DD-r²SCAN": 1.4e-22, "HISS": 4.2e-21, "r²SCAN": 1.4e-18}, "its_range_among_the_hybrids_in_decades": 2.2, "in_HSE06": {"coupling_eV_per_u½Å": 0.013, "coupling_taken_at": "C_O–Zr_Hf(+2)", "Sommerfeld_factor_at_300_K": 31.0, "coefficient_at_300_K_cm³_per_s": 2.1e-13, "cross_section_cm²": {"150 K": 6.3e-21, "450 K": 1.3e-19}, "its_activation_energy_near_300_K_eV": 0.09}}, "hole_capture": {"reaction": "C_O–Zr_Hf(+2) + h⁺ → C_O–Zr_Hf(+3)", "centre": "repulsive", "energy_released_eV": {"HSE06": 2.97, "DD-r²SCAN": 3.48, "HISS": 3.58, "r²SCAN": 2.21}, "Marcus's_barrier_eV": {"HSE06": 0.73, "DD-r²SCAN": 1.1, "HISS": 1.12, "r²SCAN": 0.3}, "emitted_light_eV": {"HSE06": 1.79, "DD-r²SCAN": 2.25, "HISS": 2.31, "r²SCAN": 1.09}, "its_width_at_0_K_eV": {"HSE06": 0.57, "DD-r²SCAN": 0.58, "HISS": 0.59, "r²SCAN": 0.55}, "absorbed_light_that_frees_the_carrier_eV": {"HSE06": 4.08, "DD-r²SCAN": 4.62, "HISS": 4.77, "r²SCAN": 3.25}, "doubts_on_the_cross_section": "A point charge overstates the repulsion of so heavy or weakly screened a carrier.", "direct_multiphonon_cross_section_at_300_K_cm²": {"HSE06": "under 1e-24", "DD-r²SCAN": "under 1e-24", "HISS": "under 1e-24", "r²SCAN": 8.6e-24}, "in_HSE06": {"coupling_eV_per_u½Å": 0.0058, "coupling_taken_at": "C_O–Zr_Hf(+3)", "Sommerfeld_factor_at_300_K": 6.9e-06}}, "agreement_between_methods": {"the_level_lies": {"in the gap's upper half": "HSE06, DD-r²SCAN and HISS", "in the gap's lower half": "r²SCAN"}, "the_lower_barrier_on_the_curves_is": {"the hole's": "HSE06, DD-r²SCAN and r²SCAN", "the electron's": "HISS"}, "the_electron's_capture_is": {"inverted": "HSE06, DD-r²SCAN, HISS and r²SCAN"}, "the_hole's_capture_is": {"inverted": "HSE06, DD-r²SCAN, HISS and r²SCAN"}, "range_of_λ_among_the_hybrids_as_percent_of_its_mean": 7}, "atoms_in_HSE06": {"orbital_that_takes_the_carrier": "By Löwdin's projections at x = 0.5 and one k-point, which can make like atoms differ, it has 45% on C1 (mostly p), 13% on Hf2 (mostly d), 9% on Hf1 (mostly d), 9% on O1 (mostly p) and 7% on O2 (mostly p), and 1% on the half of the atoms that is furthest from the defect.", "bonds_and_near_distances_that_change_most_Å_from_+3_to_+2": ["Hf1–C1 2.451 → 2.295", "Hf3–O2 2.603 → 2.465", "C1–O1 1.375 → 1.485", "O2–C1 1.392 → 1.490", "C1–Zr1 2.622 → 2.537", "Zr1–O1 2.213 → 2.131"], "columns": "atom | place at x = 0, in Å from the defect's middle | move to x = 1, in Å | moments at x = 0 and 1, in μB | Bader charges likewise", "nearest_atoms": ["C1 | 0.60 0.84 0.41 | -0.01 -0.12 0.08 | 0.42 0.00 | 0.50 -0.07", "O1 | 0.54 1.00 -0.96 | 0.01 -0.04 -0.02 | 0.12 0.00 | -1.29 -1.25", "O2 | 0.78 2.01 1.14 | -0.01 -0.02 0.10 | 0.11 0.00 | -1.28 -1.24", "O3 | 1.07 -1.67 -0.83 | -0.01 -0.03 0.00 | 0.00 0.00 | -1.35 -1.35", "O4 | -1.31 -2.15 -2.57 | 0.00 0.01 0.01 | 0.00 0.00 | -1.38 -1.39", "O5 | -1.70 -2.21 0.05 | -0.01 0.02 0.02 | 0.00 0.00 | -1.39 -1.40", "Hf1 | 1.93 -1.13 1.03 | -0.02 0.04 -0.02 | 0.08 0.00 | 2.70 2.67", "O6 | -2.17 0.40 -0.11 | -0.07 0.02 -0.04 | 0.01 0.00 | -1.40 -1.40", "O7 | -1.56 0.39 -2.75 | -0.02 0.01 -0.01 | 0.00 0.00 | -1.41 -1.41", "Hf2 | -1.32 1.51 1.50 | 0.04 -0.02 -0.07 | 0.12 0.00 | 2.67 2.63", "O8 | 3.02 0.46 -0.18 | 0.06 0.00 -0.01 | 0.02 0.00 | -1.39 -1.38", "O9 | -0.31 0.78 3.19 | -0.02 0.00 0.04 | 0.00 0.00 | -1.37 -1.37", "O10 | 0.62 -2.49 1.74 | 0.01 -0.01 0.01 | 0.00 0.00 | -1.36 -1.37", "Hf3 | 1.42 1.81 3.65 | -0.02 -0.01 -0.04 | 0.00 0.00 | 2.78 2.78"]}, "curves_in_HSE06": {"columns": "x | Q in u½Å | the cell's energy in eV above its own minimum, of C_O–Zr_Hf(+3) | of C_O–Zr_Hf(+2). Brackets mark a point that the curve leaves out, as one charge's electrons are changing their state there or before it, and a dash one that wasn't obtained.", "points": ["-1.63 | -3.71 | 2.597 | (5.136)", "-1.20 | -2.74 | 1.403 | 3.753", "-0.79 | -1.81 | 0.605 | 2.558", "-0.39 | -0.89 | 0.144 | 1.564", "0.00 | 0.00 | 0.000 | 0.819", "0.25 | 0.57 | 0.058 | 0.463", "0.50 | 1.14 | 0.229 | 0.207", "0.75 | 1.71 | 0.510 | 0.052", "1.00 | 2.28 | 0.899 | 0.000", "1.41 | 3.22 | 1.760 | 0.141", "1.85 | 4.21 | 2.958 | 0.602", "2.29 | 5.21 | 4.446 | 1.403", "2.75 | 6.27 | (5.849) | 2.604"]}, "host_crystal": {"primitive_cell_Å": ["5.1136 0.0000 -0.0068", "0.0000 5.1816 0.0000", "-0.8647 0.0000 5.2237"], "supercell_matrix": [[-1, 2, -1], [1, 2, 1], [2, -1, -1]], "nearest_image_Å": 12.4, "means_over_directions_in_r²SCAN": {"optical_permittivity": 4.55, "static_permittivity": 17.6, "mean_longitudinal_optical_phonon_meV": 83}, "masses_of_one_band_and_valley_in_HSE06": {"electron": {"density_of_states": 1.6, "harmonic_mean": 1.3}, "hole": {"density_of_states": 3.1, "harmonic_mean": 2.7}}}, "notes_on_the_results": {"notes_with_values_in_HSE06_unless_they_name_another_method": ["In C_O–Zr_Hf(+3), C has left its site.", "This C_O–Zr_Hf(+2) lies 0.03 eV above the lowest that was found at that charge. The level between the two charges' lowest states is at 2.94 eV from the valence band's edge.", "C_O–Zr_Hf(+2) is never the lowest charge (a negative U), by at least 0.09 eV: +3 and +1 are equal at 2.85 eV from the valence band's edge.", "In the search for starts C_O–Zr_Hf(+2) had another spin within 0.1 eV, so its spin is undecided.", "In r²SCAN the search's lowest C_O–Zr_Hf(+2) had a net spin of 2 μB, but that method's values here are at HSE06's spin."]}, "run_times": ["HSE06 relaxation and search for lower electronic states in our DFT code, 3 runs (144 atoms): 33 to 48 s each on one H100.", "HSE06 in our DFT code: both charges' relaxations, the points of both curves, and the searches for lower electronic states (144 atoms): 248 s on one H100.", "HSE06 relaxation of the perfect supercell, and band edges in the primitive cell, in our DFT code (144 atoms): 19 s on one H200.", "HSE06 electron–phonon couplings with the band edges in our DFT code (144 atoms): 155 s on one H100.", "DD-r²SCAN in our DFT code: both charges' relaxations, the points of both curves, and the searches for lower electronic states (144 atoms): 307 s on one H100.", "DD-r²SCAN relaxation of the perfect supercell, and band edges in the primitive cell, in our DFT code (144 atoms): 17 s on one H200.", "HISS in our DFT code: both charges' relaxations, the points of both curves, and the searches for lower electronic states (144 atoms): 312 s on one H100.", "HISS relaxation of the perfect supercell, and band edges in the primitive cell, in our DFT code (144 atoms): 49 s on one H200.", "r²SCAN in our DFT code: both charges' relaxations, the points of both curves, and the searches for lower electronic states (144 atoms): 1,318 s on 32 vCPUs (AMD EPYC 9755).", "r²SCAN relaxation of the perfect supercell, and band edges in the primitive cell, in our DFT code (144 atoms): 20 s on 32 vCPUs (AMD EPYC)."]}